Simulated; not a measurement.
{"formula": "NaAlTe2", "space_group": "I4/mcm", "property": "infrared spectrum", "method": {"name": "r²SCAN+rVV10, from the harmonic vibrations at Γ and the Born charges, with the response to a field in r²SCAN", "program": "dft", "known_error": "In our tests of r²SCAN on 200 measured infrared and Raman lines of 41 crystals, half of the frequencies were within 1.6% and nine in ten within 7%, soft ones worst, but no intensity was compared with a measurement."}, "notes": ["Only a few kinds of bond are examined in naming a mode's motion, so it may also stretch others.", "The lines are at their harmonic, transverse frequencies. Stability away from Γ wasn't calculated. Intensities are areas, averaged over directions and for a mole of the formula as it's written. A relative one has the largest as 100, and is null where symmetry forbids the line. Brackets give the direction of the field that is absorbed. Only the main shares of the kinetic energy are given.", "The values leave out spin–orbit coupling.", "The remaining notes are on the crystal's structure and ground state.", "The gap in r²SCAN+rVV10 is typically 20 to 30% too narrow, by our tests."], "structure": {"cell": {"a": 8.2, "c": 6.823}, "sites": [["Na", "4a", 0, 0, 0.25], ["Al", "4b", 0, 0.5, 0.25], ["Te", "8h", 0.1738, 0.6738, 0]], "relaxed_in": "r²SCAN+rVV10", "starting_structure": "a calculated one from the Materials Project"}, "values": {"infrared_active_lines": 5, "strongest_line_cm-1": 287, "its_intensity_km_per_mol": 492, "total_intensity_km_per_mol": 1146, "highest_polar_longitudinal_frequency_cm-1": 334, "lines": [{"frequency_cm-1": 62, "symmetry": "A2u (∥ c)", "relative_intensity": 12, "raman_active": false, "kinetic_energy": "Na 92%"}, {"frequency_cm-1": 65, "symmetry": "B1g", "relative_intensity": null, "raman_active": true, "kinetic_energy": "Te 100%"}, {"frequency_cm-1": 67, "symmetry": "Eg", "relative_intensity": null, "raman_active": true, "kinetic_energy": "Na 97%"}, {"frequency_cm-1": 67, "symmetry": "A2g", "relative_intensity": null, "raman_active": false, "kinetic_energy": "Te 100%"}, {"frequency_cm-1": 76, "symmetry": "Eu (⊥ c)", "relative_intensity": 14, "raman_active": false, "kinetic_energy": "Te 50%, Na 46%"}, {"frequency_cm-1": 86, "symmetry": "Eg", "relative_intensity": null, "raman_active": true, "kinetic_energy": "Te 84%"}, {"frequency_cm-1": 103, "symmetry": "Eu (⊥ c)", "relative_intensity": 35, "raman_active": false, "kinetic_energy": "Te 52%, Na 47%"}, {"frequency_cm-1": 116, "symmetry": "B2g", "relative_intensity": null, "raman_active": true, "kinetic_energy": "Te 91%"}, {"frequency_cm-1": 120, "symmetry": "B1u", "relative_intensity": null, "raman_active": false, "kinetic_energy": "Te 100%"}, {"frequency_cm-1": 147, "symmetry": "A1g", "relative_intensity": null, "raman_active": true, "kinetic_energy": "Te 100%"}, {"frequency_cm-1": 151, "symmetry": "A2g", "relative_intensity": null, "raman_active": false, "kinetic_energy": "Na 100%"}, {"frequency_cm-1": 258, "symmetry": "Eg", "relative_intensity": null, "raman_active": true, "kinetic_energy": "Al 87%", "motion": "stretches Al–Te"}, {"frequency_cm-1": 287, "symmetry": "A2u (∥ c)", "relative_intensity": 100, "raman_active": false, "kinetic_energy": "Al 90%", "motion": "stretches Al–Te"}, {"frequency_cm-1": 304, "symmetry": "Eu (⊥ c)", "relative_intensity": 72, "raman_active": false, "kinetic_energy": "Al 86%", "motion": "stretches Al–Te"}, {"frequency_cm-1": 346, "symmetry": "B2g", "relative_intensity": null, "raman_active": true, "kinetic_energy": "Al 91%", "motion": "stretches Al–Te"}]}, "ground_state": {"method": "r²SCAN+rVV10", "program": "dft", "energy_above_hull_meV_per_atom": 0, "magnetic_order": "none"}, "notes_on_the_results": {"notes": ["By symmetry, the optical modes are A1g + B1g + 2B2g + 3Eg, seen in Raman spectra alone; 2A2u + 3Eu, seen in infrared spectra alone; and 2A2g + B1u, seen in neither.", "The Born charges, as means over directions and each element's atoms, are 1.40 for Na, 2.49 for Al and −1.94 for Te. A line's dipole needn't follow from the mean Born charges, since their principal values run from 2.03 to 3.40 for Al and from −2.26 to −1.54 for Te."]}, "run_times": {"this_property": ["r²SCAN+rVV10 finite-difference Γ-point phonons with their ground state (8 atoms, 4×4×4 k-mesh): 87 s on 4 vCPUs (Intel Xeon Platinum 8488C).", "r²SCAN DFPT permittivity and Born charges with their ground state (8 atoms, 4×4×4 k-mesh, further k-points of its own for the field's response): 52 s on 4 vCPUs (Intel Xeon 6975P-C).", "Together these used 9.3 vCPU-minutes."]}}